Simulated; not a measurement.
{"material": "amorphous SiO₂/largely crystalline HfO₂ with an oxide layer of 75% Te and 25% Dy", "family": "dipole layers between amorphous silica and largely crystalline hafnia", "design": {"dopant": "Te", "codopant": "Dy", "share": 25}, "added_cations_1e14_per_cm2": {"Dy": 1.81, "Te": 5.44}, "method": "Learned potentials made this structure. NEP89 quenched the two films, and PET-MAD relaxed them, and then, with every mass set to 25 u, melted the middle of the stack at 5000 K, held it at 3200 K for 4.5 ps, cooled it to 1400 K in 9 ps and then to 100 K, and relaxed it. r²SCAN in our DFT code at 500 eV (PAW, Γ point, dipole correction) then relaxed it for up to 12 steps, towards 0.12 eV/Å. Atoms tagged 0 stayed where the potentials put them, and those tagged 2 moved as one body. The undoped stacks' and crystalline oxides' values were calculated beforehand in our DFT code, with the same PAW files. A threshold shift is the vacuum step of a blank, which is the same stack with a layer of HfO₂, less this stack's. The learned potential is poor for open 4f shells, so it melted Y in place of Dy, and only the DFT relaxation tells the two apart. There Dy is trivalent, with its 4f electrons held in the core, so their levels are left out of the gap.", "check_against_measurements": "This method missed its check: for six elements, differences between mean shifts were 0.32 V off, where 0.25 was allowed and predicting no change gives 0.44. That supports a large change's direction, and not its size. The other quantities are unchecked. Measured with Dy alone, in other stacks: about −0.25 V from a 1 nm cap, of which an unknown share reached the interface (Van Elshocht et al., Journal of Vacuum Science and Technology B 27, 209, 2009). No measured shift was compared for Te.", "limits": "There is no silicon channel, gate metal or fixed charge, and the layer was put at the interface by hand. The potentials have no explicit long-range electrostatics. PET-MAD's energies favour large dipoles more than r²SCAN's do, so it probably exaggerates differences between layers. The slab's free faces can set its gap. The melt's height is fixed by an assumed volume for each oxide, which the added thickness mostly repeats.", "note": "This is one small glass. Its step scatters from glass to glass by 0.6 to 1.2 V, depending on the layer, so only the mean of many is a prediction. A state's shares are as our DFT code divides it among the atoms, and another division would give other shares.", "caution": "Some of these results are doubtful; see the notes after them.", "zero_of_the_shifts": "The blank only adds HfO₂ to HfO₂, which should shift nothing, yet its vacuum step lies 0.26 ± 0.05 V from that of the stack with no layer, for an unknown cause. So the zero of these shifts is unsure by about that much, and those from the blank were mostly more negative than the measured ones.", "threshold_shift_of_all_cells_V": {"mean": -0.775, "standard_error": 0.076, "cells": 127, "mean_from_the_stack_with_no_layer": -0.503}, "r2SCAN": {"vacuum_step_hafnia_less_silica_eV": 0.288, "slab_gap_eV": 3.445, "highest_filled_state_shares": {"Si": 0.01, "O": 0.87, "Hf": 0.03, "Te": 0.09, "Dy": 0.0}, "lowest_empty_state_shares": {"Si": 0.06, "O": 0.49, "Hf": 0.0, "Te": 0.43, "Dy": 0.02}, "threshold_shift_V": -1.915, "largest_force_left_eV_per_angstrom": 0.119, "dopants": {"Dy": {"effective_coordination_number": 5.66, "oxygen_bond_angstrom": 2.298, "share_of_its_oxygens_on_Si": 0.08, "share_of_its_oxygens_on_Hf": 0.42}, "Te": {"effective_coordination_number": 3.19, "oxygen_bond_angstrom": 1.924, "share_of_its_oxygens_on_Si": 0.22, "share_of_its_oxygens_on_Hf": 0.33}}, "Si_O_Si_bridges": 46, "oxygens_on_one_Si": 4, "O_O_bonds": 0}, "structure_from_the_learned_potentials": {"cell_angstrom": [10.5, 10.5, 30.0], "elements": "Si Si O O Si O O Si O Si Si Si O O O O Si Si O O O O Si O O O O O Si O Si O O O O O Si O Si O Si O O O O O O O O O Si O Si Si Si Si O Si O O O O O Si Si O O O O O O Si O O O O O O Hf O O O O O Hf O O Hf O Hf O O Hf O O O Hf Hf O Hf Hf O O Hf O O O O Hf Hf O Hf Hf Hf O O O O Hf O O O O O O O Hf O Hf Hf O O Hf O O O O Hf Hf Hf O Hf O O O O O O O O O O Te O Te Dy O Dy O O Te Te O O O Te Te", "tags": "10011110111001011101001010100101101010011100011111101000111000010011101011221221211222222111112112122221121222212121111222111111212221212121112211111111111111111111111", "positions_angstrom": [[6.995, 4.656, 13.277], [10.06, 7.42, 6.365], [2.42, 7.739, 7.504], [4.469, 6.331, 12.008], [9.698, 0.849, 12.17], [0.683, 3.518, 9.501], [6.283, 5.405, 10.149], [6.4, 3.985, 6.912], [4.471, 1.046, 10.435], [1.937, 1.275, 12.214], [7.244, 1.715, 13.924], [7.18, 6.887, 6.059], [9.618, 8.591, 7.417], [3.151, 1.043, 13.267], [2.889, 2.609, 8.428], [0.524, 9.192, 9.569], [0.451, 3.4, 11.088], [7.308, 4.216, 9.697], [6.654, 5.325, 5.969], [0.114, 4.864, 11.756], [2.307, 5.9, 5.708], [6.117, 7.909, 5.328], [5.049, 5.059, 11.145], [0.992, 3.598, 6.902], [4.028, 4.295, 10.143], [8.722, 7.001, 5.5], [9.52, 7.263, 10.883], [6.251, 1.048, 8.476], [8.091, 9.01, 7.782], [5.768, 4.176, 12.317], [3.432, 8.661, 8.354], [1.911, 0.495, 10.772], [0.591, 0.8, 13.023], [0.709, 1.144, 8.349], [6.812, 2.732, 10.279], [4.889, 4.062, 7.481], [9.269, 5.712, 11.356], [2.571, 5.163, 8.182], [4.986, 8.916, 5.954], [1.003, 1.064, 17.191], [1.464, 10.497, 9.262], [9.521, 9.884, 11.525], [0.806, 8.001, 5.461], [0.138, 6.085, 7.126], [6.625, 2.439, 6.331], [4.531, 9.617, 12.388], [6.407, 10.301, 10.714], [8.152, 5.544, 12.549], [9.834, 2.191, 11.246], [8.741, 4.723, 10.185], [4.78, 9.928, 10.796], [2.778, 10.134, 8.347], [9.597, 8.824, 10.309], [1.266, 2.675, 8.237], [3.678, 4.028, 8.548], [6.469, 0.862, 6.851], [4.052, 8.724, 9.943], [4.58, 0.32, 13.525], [7.515, 3.32, 14.003], [7.447, 4.266, 8.111], [7.717, 10.283, 6.795], [4.834, 8.659, 7.56], [3.55, 8.438, 5.267], [6.071, 1.288, 10.03], [1.484, 5.181, 6.956], [7.299, 7.582, 7.545], [1.776, 2.86, 11.887], [8.312, 9.194, 9.377], [8.376, 1.042, 13.029], [5.354, 0.035, 5.926], [3.409, 2.135, 16.342], [2.321, 7.546, 5.889], [2.625, 6.175, 19.034], [7.523, 2.587, 19.222], [3.546, 4.368, 24.682], [5.991, 7.862, 24.73], [4.93, 1.03, 20.673], [6.311, 6.11, 22.918], [7.428, 0.862, 23.198], [0.052, 6.077, 19.046], [3.59, 6.107, 22.721], [7.689, 0.802, 21.079], [2.394, 7.85, 21.024], [8.845, 9.61, 22.721], [7.428, 4.361, 23.204], [8.799, 7.862, 24.678], [3.545, 0.863, 24.673], [2.18, 7.859, 23.199], [5.986, 0.858, 24.722], [1.115, 4.301, 19.339], [7.775, 6.219, 18.978], [5.211, 6.172, 19.038], [9.103, 9.6, 20.57], [3.948, 7.159, 14.801], [8.793, 0.864, 24.674], [7.367, 1.032, 15.36], [1.144, 7.859, 19.311], [10.093, 6.11, 24.307], [10.224, 7.847, 20.824], [2.18, 4.361, 23.204], [4.844, 9.608, 24.301], [6.31, 2.612, 22.915], [1.065, 9.611, 22.92], [6.491, 4.448, 19.335], [4.036, 4.78, 16.458], [5.99, 4.357, 24.733], [5.015, 3.021, 18.602], [8.838, 2.615, 22.721], [4.842, 6.109, 24.309], [2.176, 0.862, 23.202], [3.589, 2.618, 22.723], [9.131, 6.116, 20.575], [7.431, 7.86, 23.203], [3.748, 2.672, 20.577], [1.06, 6.11, 22.912], [10.497, 9.578, 19.046], [2.474, 9.54, 19.042], [7.688, 7.86, 21.039], [9.058, 2.605, 20.595], [8.797, 4.368, 24.679], [3.592, 9.608, 22.717], [1.059, 2.611, 22.912], [1.306, 4.14, 17.173], [4.935, 7.831, 20.92], [2.415, 4.398, 21.029], [10.187, 0.851, 20.809], [1.122, 0.836, 19.305], [5.206, 9.561, 19.199], [10.092, 9.609, 24.308], [3.843, 6.1, 20.638], [0.741, 7.858, 24.729], [0.736, 0.862, 24.731], [4.842, 2.61, 24.308], [4.98, 4.321, 20.766], [0.74, 4.358, 24.729], [7.7, 4.458, 21.019], [3.549, 7.861, 24.672], [3.752, 9.612, 20.588], [10.09, 2.611, 24.306], [6.364, 7.925, 19.441], [2.402, 2.583, 19.148], [6.451, 0.789, 19.401], [6.316, 9.609, 22.91], [8.839, 6.112, 22.721], [7.684, 9.639, 19.077], [5.948, 7.856, 17.173], [10.195, 4.358, 20.857], [2.419, 0.822, 21.038], [0.233, 7.576, 14.505], [5.772, 1.393, 13.29], [1.602, 7.238, 16.943], [9.627, 5.517, 16.033], [9.441, 8.832, 15.201], [7.844, 7.98, 14.657], [5.124, 3.276, 16.674], [3.912, 6.741, 17.207], [6.635, 4.55, 17.232], [7.739, 6.416, 16.641], [5.798, 0.783, 17.388], [10.405, 2.632, 19.081], [0.864, 6.049, 15.653], [1.568, 2.51, 16.175], [4.863, 10.076, 14.959], [9.193, 8.201, 16.924], [6.302, 5.675, 14.371], [5.293, 7.232, 13.59], [6.405, 9.981, 16.23]]}, "structure_after_r2SCAN": {"cell_angstrom": [10.5, 10.5, 30.0], "elements": "Si Si O O Si O O Si O Si Si Si O O O O Si Si O O O O Si O O O O O Si O Si O O O O O Si O Si O Si O O O O O O O O O Si O Si Si Si Si O Si O O O O O Si Si O O O O O O Si O O O O O O Hf O O O O O Hf O O Hf O Hf O O Hf O O O Hf Hf O Hf Hf O O Hf O O O O Hf Hf O Hf Hf Hf O O O O Hf O O O O O O O Hf O Hf Hf O O Hf O O O O Hf Hf Hf O Hf O O O O O O O O O O Te O Te Dy O Dy O O Te Te O O O Te Te", "tags": "10011110111001011101001010100101101010011100011111101000111000010011101011221221211222222111112112122221121222212121111222111111212221212121112211111111111111111111111", "positions_angstrom": [[6.872, 4.73, 13.314], [10.06, 7.42, 6.365], [2.42, 7.739, 7.504], [4.287, 6.3, 11.928], [9.594, 0.962, 12.243], [0.61, 3.517, 9.474], [6.171, 5.431, 10.085], [6.4, 3.985, 6.912], [4.432, 1.082, 10.35], [1.866, 1.377, 12.185], [7.118, 1.787, 14.038], [7.18, 6.887, 6.059], [9.618, 8.591, 7.417], [3.107, 1.23, 13.192], [2.889, 2.609, 8.428], [0.479, 9.244, 9.628], [0.34, 3.478, 11.068], [7.239, 4.263, 9.698], [6.654, 5.325, 5.969], [0.027, 4.957, 11.72], [2.307, 5.9, 5.708], [6.117, 7.909, 5.328], [4.962, 5.071, 11.126], [0.992, 3.598, 6.902], [3.994, 4.234, 10.13], [8.722, 7.001, 5.5], [9.423, 7.364, 10.934], [6.251, 1.048, 8.476], [8.091, 9.01, 7.782], [5.735, 4.21, 12.268], [3.432, 8.661, 8.354], [1.894, 0.568, 10.756], [0.538, 0.87, 12.995], [0.709, 1.144, 8.349], [6.777, 2.762, 10.258], [4.889, 4.062, 7.481], [9.164, 5.806, 11.393], [2.571, 5.163, 8.182], [4.986, 8.916, 5.954], [-0.176, 1.383, 17.117], [1.458, 10.514, 9.278], [9.38, 10.028, 11.525], [0.806, 8.001, 5.461], [0.138, 6.085, 7.126], [6.625, 2.439, 6.331], [4.384, 9.727, 12.337], [6.361, 10.34, 10.728], [8.056, 5.608, 12.586], [9.696, 2.306, 11.306], [8.641, 4.836, 10.201], [4.726, 9.981, 10.774], [2.778, 10.134, 8.347], [9.534, 8.918, 10.361], [1.266, 2.675, 8.237], [3.678, 4.028, 8.548], [6.469, 0.862, 6.851], [4.042, 8.733, 9.931], [4.48, 0.425, 13.481], [7.385, 3.402, 14.047], [7.447, 4.266, 8.111], [7.717, 10.283, 6.795], [4.834, 8.659, 7.56], [3.55, 8.438, 5.267], [6.04, 1.319, 10.024], [1.484, 5.181, 6.956], [7.299, 7.582, 7.545], [1.666, 2.952, 11.85], [8.282, 9.241, 9.363], [8.367, 1.136, 13.238], [5.354, 0.035, 5.926], [2.325, 2.332, 16.353], [2.321, 7.546, 5.889], [1.372, 6.763, 18.824], [6.29, 3.058, 19.117], [2.189, 4.82, 24.572], [4.634, 8.314, 24.619], [3.603, 1.484, 20.561], [4.954, 6.563, 22.807], [6.071, 1.315, 23.087], [-1.209, 6.506, 18.949], [2.233, 6.559, 22.611], [6.346, 1.239, 20.94], [1.065, 8.282, 20.932], [7.488, 10.062, 22.61], [6.071, 4.814, 23.093], [7.442, 8.315, 24.568], [2.188, 1.315, 24.562], [0.822, 8.312, 23.089], [4.629, 1.31, 24.612], [-0.196, 4.706, 19.195], [6.538, 6.598, 18.907], [3.954, 6.613, 18.912], [7.777, 10.054, 20.484], [3.717, 7.177, 14.693], [7.436, 1.317, 24.564], [7.068, 1.166, 15.49], [-0.165, 8.317, 19.267], [8.736, 6.562, 24.196], [8.907, 8.288, 20.74], [0.822, 4.814, 23.093], [3.487, 10.06, 24.191], [4.953, 3.065, 22.805], [-0.292, 10.063, 22.809], [5.203, 4.867, 19.239], [2.8, 4.962, 16.339], [4.633, 4.81, 24.623], [3.875, 3.253, 18.444], [7.481, 3.068, 22.611], [3.485, 6.561, 24.199], [0.819, 1.314, 23.092], [2.232, 3.07, 22.613], [7.847, 6.539, 20.507], [6.074, 8.312, 23.093], [2.416, 3.103, 20.5], [-0.297, 6.562, 22.802], [9.176, 10.034, 18.978], [1.157, 9.996, 18.975], [6.374, 8.313, 20.924], [7.763, 3.038, 20.504], [7.44, 4.82, 24.569], [2.235, 10.06, 22.607], [-0.298, 3.063, 22.802], [0.146, 4.409, 16.984], [3.603, 8.279, 20.781], [1.078, 4.879, 20.869], [8.871, 1.301, 20.738], [-0.183, 1.262, 19.24], [3.926, 10.032, 19.085], [8.735, 10.062, 24.198], [2.505, 6.571, 20.48], [-0.616, 8.31, 24.619], [-0.622, 1.314, 24.62], [3.484, 3.063, 24.198], [3.637, 4.749, 20.576], [-0.617, 4.81, 24.619], [6.373, 4.906, 20.93], [2.192, 8.313, 24.561], [2.463, 10.07, 20.481], [8.733, 3.063, 24.196], [5.074, 8.376, 19.336], [1.131, 3.017, 19.022], [5.118, 1.292, 19.254], [4.958, 10.061, 22.799], [7.482, 6.565, 22.61], [6.412, 10.085, 18.935], [5.014, 8.32, 17.138], [8.895, 4.779, 20.736], [1.092, 1.282, 20.938], [-0.84, 7.515, 14.183], [5.736, 1.42, 13.228], [0.779, 7.18, 16.275], [8.572, 5.665, 15.866], [8.724, 8.897, 15.116], [6.956, 8.245, 14.795], [4.0, 3.557, 16.528], [2.903, 6.992, 16.937], [5.358, 4.996, 17.124], [6.835, 6.658, 16.674], [4.927, 1.097, 17.184], [9.123, 3.052, 18.964], [-0.18, 5.935, 15.288], [0.517, 2.728, 16.082], [4.603, 10.174, 14.895], [8.599, 8.288, 16.852], [6.051, 5.762, 14.296], [5.069, 7.308, 13.507], [5.875, 10.188, 16.441]]}, "notes_on_the_results": {"known_limit": "Where our DFT code holds a lanthanide's 4f shell in the core, it uses pslibrary's PAW files with an added f projector. That projector was set by agreement with VASP, so a repeat in VASP isn't wholly independent. "}, "run_times": ["melt and quench of 2 cells with the learned potential PET-MAD, 64 runs (167 atoms): 2,079 to 9,464 s each on 4 vCPUs (AMD EPYC, Intel Xeon).", "r²SCAN relaxation in our DFT code, 127 runs (167 atoms): 166 to 764 s each on 16 vCPUs (AMD EPYC, Intel Xeon).", "HSE06 single point in our DFT code, 4 runs (167 atoms): 463 to 773 s each on 16 vCPUs (AMD EPYC)."]}